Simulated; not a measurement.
{"formula": "Tl2MgVCl6", "space_group": "P2_1/c", "property": "Bader charges", "method": {"name": "r²SCAN+U (U = 1 eV on V), with Bader's analysis of the density", "program": "our DFT code", "known_error": "In our tests on over 100 crystals, our DFT code's and VASP's mean charges of an element differed by 0.01 e in the median, and by about 0.3 e at most, in perchlorates, where our DFT code's match a calculation with all the electrons."}, "notes": ["A Bader charge is not an oxidation state: in a salt it's usually smaller, and in an alloy it also counts how the atoms share the space.", "Our own script averages the atoms' charges, and gives any maximum of the density on a bond between two like atoms of a non-metal or metalloid to those atoms.", "The values leave out spin–orbit coupling.", "The remaining notes are on the crystal's structure and ground state.", "In our tests on five chlorides and bromides, the gap in r²SCAN with a U was up to 1.5 eV too narrow.", "r²SCAN+U can choose the wrong magnetic order, or give one to a crystal that really has none."], "structure": {"cell": {"a": 7.025, "b": 7.016, "c": 12.199, "beta": 125.15}, "sites": [["Tl", "4e", 0.2537, 0.0231, 0.7501], ["Mg", "2a", 0, 0, 0], ["V", "2d", 0.5, 0, 0.5], ["Cl", "4e", 0.2099, 0.0009, 0.25], ["Cl", "4e", 0.2428, 0.7231, 0.0201], ["Cl", "4e", 0.297, 0.2228, 0.0202]], "relaxed_in": "r²SCAN+U (U = 1 eV on V)", "starting_structure": "a calculated one from the Alexandria database"}, "values": {"mean_charges_e": {"Tl": 0.79, "Mg": 1.75, "V": 1.47, "Cl": -0.8}, "mean_basin_volumes_Å3": {"Tl": 30.0, "Mg": 5.5, "V": 11.4, "Cl": 28.1}}, "ground_state": {"method": "r²SCAN+U", "program": "our DFT code", "energy_above_hull_meV_per_atom": 21, "magnetic_order": "antiferromagnetic"}, "notes_on_the_results": {"notes": ["The remaining notes are on the crystal's structure and ground state.", "The spins lie 7.0 Å or more apart and hardly couple, so they would be paramagnetic at all but the lowest temperatures."]}, "run_times": {"this_property": ["Our DFT code, r²SCAN+U single point with Bader charges (20 atoms, 90 k-points, spin-polarised): 56 s on 16 vCPUs (Intel Xeon)."]}}